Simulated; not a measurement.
{"title": "Diffusion of Ca through hexagonal VN, by V vacancies", "series": ["Ca in conducting nitrides, on a metal's site", "Guests in hexagonal VN, on the V site"], "method": "Plane-wave PAW DFT in our DFT code, in a neutral periodic cell of the ideal crystal, of fixed size, at 0 K, with no zero-point energy or spin–orbit coupling. The learned potential PET-OMat-S 1.0 proposed starting structures, and gives none of the values. r²SCAN relaxed them with quicker settings: a 2×2×2 k-mesh, a smearing of 0.2 eV, coarser grids, larger cores for a host's late metals, and plane waves that fade out around 390 eV. r²SCAN's energies are single points at those structures, on a 6×6×6 mesh (interpolated from a coarser one) with that cutoff at 510 eV and a search for lower electronic and magnetic states, and are extrapolated from a smearing of 0.1 eV to none. PBEsol, RPBE and optB86b-vdW gave single points on the coarse mesh, with spin only where r²SCAN has moments and with those structures stretched to each one's own lattice, and take r²SCAN's correction for the mesh.", "search": "The potential found 11 forms and tried 47 paths between them. r²SCAN then made 9 relaxations, screened the saddles that could matter by single points, and made 6 climbing-image elastic bands, from bent starts. No saddle's vibrations were calculated. The search allows one vacancy, within 4.8 Å of the guest, and at most one host atom on a wrong site, so it leaves out clusters of vacancies. This is diffusion through the perfect lattice, while in a real film grain boundaries are often much faster.", "definitions": "The migration barrier is the highest saddle of the lowest path found on which the guest can travel without end, over the defect's lowest form. The pair has to travel as a whole, so the vacancy must also get round the guest, or leave it and come back. A binding energy is positive where the two attract. The activation energies are the highest saddle over the lone guest on its site, with and without the cost of making the vacancy, and hold at low temperature while few guests are paired. But where a vacancy costs less than the binding energy, most guests on these sites are paired in equilibrium, so the one with equilibrium vacancies counts from the pair, and equals the migration barrier. Clusters aren't allowed for. A guest that prefers another sort of site has to pay that difference too. A removed host atom goes to a reservoir at either of two limits. Each is where the host meets that pure element (body-centred cubic V; N₂ gas) or, if that comes first, where the other element's vacancies cost nothing. Each method has its own limits, which are named as in r²SCAN. These are outer bounds, which ignore antisites, the host's other compounds and any that the guest would form. A relaxation volume is by how much the defect would swell the crystal at a fixed shape (which the bulk modulus also assumes), and directions are on the conventional cell's three axes.", "known_errors": "Against measurements, the main method's activation energies with equilibrium vacancies, taken at a pure element's chemical potential or midway between the two and not at these records' narrower limits, were 51% off on average (2.25 eV, and at worst 101% too high, for Mo in MoSi₂) for 10 cases in TiC, ZrC, NbC, NiAl, MoSi₂, TiSi₂, CoSi₂ and TiN, and 9 were too high. That misses our mark for the values. The other functionals erred alike. The cell's size and the search's limits explain a part. The rest, which wasn't tested, is probably that real samples are off stoichiometry, and diffuse by clusters of defects or along boundaries. So diffusion in a real film may be many decades faster. The barrier wasn't checked apart from the other terms. In tests, a final mesh 1.6 times as dense moved 9 barriers by 0.01 eV on average (0.4% of their size, and 0.03 eV at most), and 21 vacancies' formation energies by 0.03 eV on average (1.4% of their size, and 0.13 eV at most). Cells of twice the size moved 14 barriers by 0.09 eV on average (3.0% of their size, and 0.39 eV at most), and 12 vacancies' formation energies by 0.07 eV on average (2.3% of their size, and 0.29 eV at most). VASP in our DFT code's place moved 7 barriers by 0.01 eV on average (0.3% of their size, and 0.02 eV at most), and 4 vacancies' formation energies by 0.01 eV on average (0.3% of their size, and 0.02 eV at most). The search can miss a lower path or form. Of 53 routes that a test searched again, twice as hard and with other potentials, 4 ended with a saddle or a resting form over 0.1 eV lower, and 2 with one that much higher, by up to 23% of the barrier. Binding energies are less sure in proportion. The denser mesh moved 7 of them by 0.03 eV on average (9% of their size, and 0.06 eV at most), and the larger cells moved 10 by 0.04 eV (10%, and 0.14 eV at most).", "doubts": ["Some of these results are doubtful; see the notes after them."], "host": {"name": "hexagonal VN", "structure": "WC type", "space_group": "P-6m2 (187)", "r²SCAN lattice constants, Å": [2.728, 2.728, 2.633], "r²SCAN bulk modulus, GPa": 359, "supercell": "128 sites, at least 10.53 Å from their images", "formation energy, eV per atom": {"r²SCAN": -1.35, "PBEsol": -1.38, "RPBE": -0.97, "optB86b-vdW": -1.37}, "r²SCAN mean Bader charges, e": {"V": 1.49, "N": -1.49}, "r²SCAN chemical potentials, in eV from the pure elements'": {"V-rich": {"V": 0.0, "N": -2.71}, "N-rich": {"V": -2.71, "N": 0.0}}}, "values": {"migration barrier, eV": {"r²SCAN": 2.53, "PBEsol": 2.73, "RPBE": 2.5, "optB86b-vdW": 2.61}, "vacancy's formation energy, eV": {"against pure V": {"r²SCAN": 4.66, "PBEsol": 4.79, "RPBE": 4.03, "optB86b-vdW": 4.69}, "V-rich": {"r²SCAN": 4.66, "PBEsol": 4.79, "RPBE": 4.03, "optB86b-vdW": 4.69}, "N-rich": {"r²SCAN": 1.95, "PBEsol": 2.03, "RPBE": 2.08, "optB86b-vdW": 1.96}}, "activation energy with equilibrium vacancies, eV": {"V-rich": {"r²SCAN": 6.37, "PBEsol": 6.67, "RPBE": 5.7, "optB86b-vdW": 6.46}, "N-rich": {"r²SCAN": 3.66, "PBEsol": 3.91, "RPBE": 3.75, "optB86b-vdW": 3.73}}, "binding energy of the lowest pair, eV": {"r²SCAN": 0.82, "PBEsol": 0.85, "RPBE": 0.83, "optB86b-vdW": 0.84}, "activation energy at a fixed concentration of vacancies, eV": {"r²SCAN": 1.71, "PBEsol": 1.88, "RPBE": 1.67, "optB86b-vdW": 1.77}, "r²SCAN binding energy of a pair 4.72 Å apart, partly with the quicker settings, eV": 0.06, "the path's highest hop that moves the guest": {"in which": "the guest moves 1.24 Å", "its top over the lowest pair, eV": {"r²SCAN": 0.68, "PBEsol": 0.6, "RPBE": 0.6, "optB86b-vdW": 0.6}}, "directions": "That barrier is for travel within the (0 0 1) plane or any equivalent. A vacancy that goes further than 4.8 Å from the guest wasn't tried, and might open more directions at that barrier.", "migration barrier in all three dimensions (an upper bound), eV": {"r²SCAN": 2.89, "PBEsol": 2.92, "RPBE": 2.71, "optB86b-vdW": 2.87}, "agreement": "r²SCAN, PBEsol, RPBE and optB86b-vdW put the migration barrier from 2.50 to 2.73 eV, a spread of 9% of r²SCAN's value."}, "rates": {"about": "Each is log₁₀ of a rate in s⁻¹, as ν exp(−E/kT) with that functional's energy. ν is 5.9 THz, the frequency in a sine-shaped well of the limiting hop's r²SCAN height, length and mass. That leaves out the entropy and the number of equivalent hops, which can add two or more decades, and an error of 0.1 eV is 0.75 decades at 400 °C.", "one pair's passages over the highest saddle": {"100 °C": {"r²SCAN": -21.5, "PBEsol": -24.1, "RPBE": -20.9, "optB86b-vdW": -22.5}, "400 °C": {"r²SCAN": -6.2, "PBEsol": -7.6, "RPBE": -5.9, "optB86b-vdW": -6.8}, "800 °C": {"r²SCAN": 0.9, "PBEsol": -0.0, "RPBE": 1.1, "optB86b-vdW": 0.5}}}, "the lowest form, in r²SCAN": {"form": "The guest is on a site of V, 0.18 Å from its centre. Empty site: V (2.6 Å from the guest).", "guest's nearest atoms' distances, Å": {"N": [2.14, 2.14, 2.2, 2.2, 2.28, 2.28], "V": [2.67, 2.67, 2.69, 2.72]}, "guest's Bader charge, e": 1.28, "guest's Bader volume, Å³": 9.2, "guest's moment, μB": -0.02, "relaxation volume, Å³": 7.3, "atoms around the guest (x y z from it, Å)": "N 1.22 -0.95 1.49; N 1.22 -0.95 -1.49; N -0.17 1.68 -1.41; N -0.17 1.68 1.41; N -1.59 -0.84 -1.39; N -1.59 -0.84 1.39; V -0.17 -0.04 -2.66; V -0.17 -0.04 2.66; V 1.21 -2.40 0.00; V 1.22 2.43 0.00; V -1.54 2.39 0.00; V -1.56 -2.40 0.00; V -2.93 -0.04 0.00; N 2.53 1.65 1.36; N 2.53 1.65 -1.36; N -0.17 -3.18 -1.30; N -0.17 -3.18 1.30"}, "the highest saddle, in r²SCAN": {"on a hop in which": "an atom of V moves 2.64 Å", "that atom's nearest atoms' distances, Å": {"N": [1.85, 1.85, 2.15, 2.15, 2.4, 2.4], "V": [2.23]}, "guest's nearest atoms' distances, Å": {"N": [2.15, 2.15, 2.2, 2.2, 2.27, 2.27], "V": [2.67, 2.67, 2.71, 2.72]}, "guest's Bader charge, e": 1.27, "guest's Bader volume, Å³": 9.1, "guest's moment, μB": 0.09, "relaxation volume, Å³": 9.9, "atoms around the guest (x y z from it, Å)": "N -0.20 1.53 -1.50; N -0.20 1.53 1.50; N 1.36 -1.00 1.41; N 1.37 -1.00 -1.41; N -1.52 -0.93 1.40; N -1.52 -0.93 -1.40; V -0.12 -0.12 2.66; V -0.12 -0.12 -2.66; V -1.48 2.27 0.00; V 2.71 -0.18 0.00; V 1.30 -2.54 0.00; V -2.86 -0.12 0.00; V -1.47 -2.47 0.00; N 2.60 1.34 1.38; N 2.61 1.34 -1.38; N -2.84 1.46 -1.30; N -2.84 1.46 1.30"}, "path": {"about": "Energies here are r²SCAN's with the quicker settings, over form A, which is the lowest with the final ones. These hops can be repeated without end, and each round advances the guest by 2.36 Å along [1 2 0] on average.", "forms": {"A": {"energy, eV": 0.0, "form": "The guest is on a site of V, 0.18 Å from its centre. Empty site: V (2.6 Å from the guest)."}, "B": {"energy, eV": 0.83, "form": "The guest is on a site of V, 0.02 Å from its centre. Empty site: V (4.7 Å from the guest)."}, "C": {"energy, eV": 0.49, "form": "The guest lies off the sites, 1.41 Å from the nearest. Empty sites: V (1.4 Å from the guest), V (1.4 Å from the guest)."}}, "hops": [{"from": "A", "to": "B", "in which": "an atom of V moves 2.64 Å", "top, eV": 2.54}, {"from": "B", "to": "A", "in which": "an atom of V moves 2.64 Å", "top, eV": 2.54}, {"from": "A", "to": "C", "in which": "the guest moves 1.24 Å", "top, eV": 0.57}, {"from": "C", "to": "A", "in which": "the guest moves 1.24 Å", "top, eV": 0.57}, {"from": "A", "to": "A", "in which": "an atom of V moves 2.74 Å", "top, eV": 1.94}]}, "notes_on_the_results": {"doubts": ["The final run for the lowest pair fell 0.18 eV into another electronic or magnetic state, and the atoms weren't relaxed again.", "The final run for the highest saddle fell 0.20 eV into another electronic or magnetic state, and the atoms weren't relaxed again.", "The final run for another saddle fell 0.23 eV into another electronic or magnetic state, and the atoms weren't relaxed again.", "The final run for the lone guest fell 0.28 eV into another electronic or magnetic state, and the atoms weren't relaxed again."]}, "run_times": ["r²SCAN relaxation of the perfect supercell, in our DFT code (128 atoms): 50 s on 16 vCPUs (AMD EPYC).", "r²SCAN single points at the full cutoff, on the fine mesh with a search for lower electronic states, and on the coarse mesh, in our DFT code, 2 runs (127 to 128 atoms): 379 to 614 s each on 32 vCPUs (AMD EPYC).", "single points in PBEsol, RPBE, optB86b-vdW, in our DFT code, 2 runs (127 to 128 atoms): 97 to 128 s each on 8 vCPUs (AMD EPYC).", "relaxations of a reference crystal or molecule in each functional, in our DFT code, 8 runs (1 to 4 atoms): 7 to 26 s each on 8 vCPUs (AMD EPYC).", "a search for forms and paths with the learned potential PET-OMat-S 1.0, which only proposes structures (127 atoms): 447 s on 8 vCPUs (Intel Xeon).", "a stretch of the search for the lowest path, which is many r²SCAN relaxations and elastic bands, in our DFT code (127 atoms): 126 s on one H100.", "r²SCAN single points at the full cutoff, on the fine mesh with a search for lower electronic states, and on the coarse mesh, in our DFT code, 6 runs (127 to 128 atoms): 79 to 126 s each on one H100.", "single points in PBEsol, RPBE, optB86b-vdW, in our DFT code, 2 runs (127 to 128 atoms): 35 to 201 s each on one H100.", "a search for single sites' forms with the learned potential PET-OMat-S 1.0, which only proposes structures, 2 runs (127 to 128 atoms): 58 to 734 s each on 4 vCPUs (AMD EPYC).", "r²SCAN relaxations of one site, in our DFT code, 2 runs (127 to 128 atoms): 66 to 99 s each on 8 vCPUs (AMD EPYC, AMD EPYC 9755)."]}